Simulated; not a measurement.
{"fragment": "N", "formula": "N", "face": "Ru(10-11)", "about": "Part of a network of reactions for the thermal atomic layer deposition of Ru on itself. The slab was cut from the crystal at rev-vdW-DF2's lattice (a = 2.711, c = 4.276 Å), and is 6.5 Å thick, with its lowest 50% of atoms held. In rev-vdW-DF2 its surface energy is 10% above that of the lowest face that was tried, (0001). In rev-vdW-DF2's tests of this slab with Cl, CO and an adatom, a finer k-mesh than the energies' moved an energy of adsorption by up to 0.02 eV (1.0%), a wider cell (where the site was the same) by 0.008 eV (0.4%), and more held layers by 0.09 eV (4.8%), where the percentages are of those energies' mean size.", "method": "Plane-wave PAW DFT. rev-vdW-DF2 made the structures and vibrations, from starts that learned potentials proposed, and r²SCAN+rVV10, optB88-vdW and RPBE are single points on those structures. optB88-vdW is close kin to rev-vdW-DF2, so their agreement shows little, and RPBE has no dispersion, so it binds large fragments too weakly. A star marks what is adsorbed. Each fragment is alone in its cell on a clean face, where a film that grows is crowded and rough. Energies are electronic, with no zero-point energy unless they say so. The slab is Ru56, with its lowest 28 atoms held, in a cell of 0.93 nm² by 20 Å, with a dipole correction. Its k-mesh is 2×2 shifted for structures and 3×3 for energies, which are extrapolated from a Gaussian smearing of 0.2 eV. Each energy had a search for lower electronic states. rev-vdW-DF2's also tested for a magnet, and the other methods have spin only where it found one. Free molecules and solids were relaxed in rev-vdW-DF2 too, in cells and meshes of their own, and each method has one cutoff for them and the slab. Atoms count as bonded within 1.22 times the sum of their covalent radii plus 0.1 Å, and hollows of different stacking aren't told apart. Wavenumbers are with the slab held still, so by the reduced mass the stretch of a bond to one of its atoms is too low, by up to about half where that atom is much the lighter.", "search": "The learned potential PET-MAD relaxed 32 starts, which were made by docking it at random sites. Another learned potential relaxed 48 more starts. DFT relaxed 2 of the proposed structures.", "known_errors": ["Against 9 binding energies of H, O and small molecules on Ru, Rh and Ir, derived from measurements, the mean absolute error was 0.33 eV (29% of the mean size) in rev-vdW-DF2, 0.49 (43%) in r²SCAN+rVV10, 0.33 (29%) in optB88-vdW and 0.29 (25%) in RPBE. In rev-vdW-DF2, all of them were too strong. RPBE's error is mostly that of NH₃ and two alkanes, which it binds too weakly or not at all. In rev-vdW-DF2, 7 differences between them of over 0.2 eV (0.61 on average) were 25% off, and 100% had the right sign. So rev-vdW-DF2 missed our pass mark (0.2 eV and 25%, with differences under 50% off and 85% right in sign). Trends between faces are barely tested. No measured case had a halogen, a precursor or a large ligand, or was on Mo or a compound.", "A random 75 early fragments were searched again, about three times as hard and from another seed. In rev-vdW-DF2 that found a state over 0.1 eV lower (3% of a mean formation energy) in 6 of them, by at most 0.8 eV. The larger ones among them had had about 50 to 65 starts on PET-MAD, where later ones have 112."], "formation_energy_eV": {"reaction": "NH3(g) → N* + 1.5 H2(g)", "rev-vdW-DF2": -0.34, "r²SCAN+rVV10": -0.32, "optB88-vdW": -0.31, "RPBE": 0.11, "range": "0.45 eV, 167% of their mean size (0.03 eV without RPBE)", "signs": "differ, but only by RPBE's"}, "in_rev-vdW-DF2": {"bonded": "N to 4 Ru", "bonds_to_the_slab_Å": {"N1–Ru(s)": [2.01, 2.02, 2.09, 2.1]}, "bader_charge_e": -0.94, "work_function_eV": {"clean": 5.2, "with_it": 5.24}, "d_band_centre_of_the_bonded_atoms_when_clean_eV": -1.38, "largest_move_of_a_slab_atom_Å": 0.06, "wavenumbers_cm-1": "322 364 419", "poses_and_their_eV_above_it_on_the_structures_mesh": [["N to 4 Ru", 0.0], ["N to 3 Ru", 0.26]], "structure_Å": "N1 0.00 0.00 0.70; Ru(s) 1.31 1.34 -0.23; Ru(s) 1.32 -1.33 -0.23; Ru(s) -1.33 1.37 0.04; Ru(s) -1.32 -1.36 0.04"}, "run_times": ["a search for a fragment's poses with the learned potential PET-MAD (57 atoms): 58 s on 16 vCPUs (Intel Xeon).", "relaxations with a learned potential, and not DFT (57 atoms): 2 s on one shared H100.", "rev-vdW-DF2 relaxation of a slab, 3 runs (56 to 57 atoms): 27 to 50 s each on 16 vCPUs (AMD EPYC, Intel Xeon).", "rev-vdW-DF2 single point on a slab, with a search for lower electronic states, 3 runs (56 to 57 atoms): 19 to 380 s each on 16 vCPUs (AMD EPYC, Intel Xeon).", "r²SCAN+rVV10 single point on a slab, with a search for lower electronic states, 2 runs (56 to 57 atoms): 94 to 122 s each on 16 vCPUs (AMD EPYC).", "optB88-vdW single point on a slab, with a search for lower electronic states, 2 runs (56 to 57 atoms): 26 to 49 s each on 16 vCPUs (AMD EPYC, Intel Xeon).", "RPBE single point on a slab, with a search for lower electronic states, 2 runs (56 to 57 atoms): 19 s each on 16 vCPUs (AMD EPYC).", "rev-vdW-DF2 force constants of an adsorbate by finite differences in the DFT code (57 atoms): 61 s on 16 vCPUs (AMD EPYC)."]}